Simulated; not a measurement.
{"formula": "SrCaAg10", "space_group": "Pmmm", "property": "orbital make-up of the electronic states", "method": {"name": "r²SCAN, with Löwdin's projections of the states", "program": "our DFT code", "known_error": "In our tests on 61 crystals, our DFT code and VASP agreed within 0.05 eV on a centre and 1 point on a share nine times in ten, but another choice of orbitals often changes a share by 10 to 60% of itself, and typically moves a centre by 0.1 eV, or by 0.3 for an early metal's d and 0.7 for a metal's p."}, "notes": ["Our DFT code projects the states on free atoms' orbitals, made orthogonal by Löwdin's method, and our own script averages over energy, so counts and shares are approximate.", "A shell's centre is the mean energy of the middle 80% of its filled states, over all its element's atoms, and its marks are the means around their 10% and 90% points. Its count includes its share of the bonds, so a formally empty shell has one too.", "Energies are from the Fermi level, and states are counted down to −12 eV. A shell may have gaps between its marks, so its centre is a mean and needn't be a level. Weight in a distant band can pull a mark far out, and the centre too.", "Densities of states are of both spins, and are converged to about 5%, except beside narrow peaks and in dips. Those at the Fermi level are averaged over about 0.1 eV, so beside a steep edge they take in its tail.", "The empty d shells of Sr and Ca are projected on for the shares, and not for the counts.", "The d shells of Sr and Ca are wide enough to take in part of the neighbours' states, so their weight at the Fermi level can be too high."], "caution": "Some of these results are doubtful; see the notes after them.", "values": {"filled_shells": {"Ag 4d": {"electrons_per_atom": 9.9, "centre_eV": -4.91, "lower_mark_eV": -6.1, "upper_mark_eV": -3.7}}, "states_at_the_fermi_level_per_eV_per_atom": 0.35, "mean_states_per_eV_per_atom_in_ranges_from_the_fermi_level": {"−1.5 to 0 eV": 0.27, "−0.3 to 0 eV": 0.32, "0 to 0.3 eV": 0.36, "0 to 1.5 eV": 0.44}, "shares_at_the_fermi_level_percent": {"Sr 4d": 13, "Ag 4d": 11, "Ca 3d": 9, "the rest": 68}, "states_at_the_fermi_level_per_eV_per_atom_of_its_element": {"Sr 4d": 0.53, "Ca 3d": 0.38, "Ag 4d": 0.044}}, "structure": {"cell": {"a": 4.627, "b": 5.637, "c": 9.746}, "sites": [["Sr", "1a", 0, 0, 0], ["Ca", "1g", 0, 0.5, 0.5], ["Ag", "1d", 0.5, 0, 0.5], ["Ag", "1f", 0.5, 0.5, 0], ["Ag", "2q", 0, 0, 0.3386], ["Ag", "2r", 0, 0.5, 0.1732], ["Ag", "4v", 0.5, 0.2509, 0.2522]], "relaxed_in": "r²SCAN", "starting_structure": "a calculated one from the Alexandria database"}, "ground_state": {"method": "r²SCAN", "program": "our DFT code", "energy_above_hull_meV_per_atom": 3, "magnetic_order": "none"}, "notes_on_the_results": {"notes": ["Within 1.5 eV of the Fermi level the density of states, per eV and atom and averaged over about 0.1 eV, is highest (0.54) at +1.05 eV. Within 1.5 eV of the Fermi level it is lowest (0.21) at the lower end of that range.", "The rest of the states lies in shells that aren't named, such as most elements' outer s, or in no orbital, as between the atoms. At the Fermi level it is so large that the named shells are a poor description. Most metals' empty p shells aren't projected on, so their neighbours' counts and shares take in part of that weight."]}, "run_times": {"this_property": ["Our DFT code, r²SCAN single point with density of states, 2 runs (12 atoms, 224 k-points, 1,176-point k-mesh for the density of states): 50 to 52 s each on 16 vCPUs (AMD EPYC).", "Of these, the runs added for the analysis of the shells (methods run: r²SCAN) used 14 vCPU-minutes.", "Of these, the runs added for the analysis of the Fermi level (methods run: r²SCAN) used 13 vCPU-minutes.", "A calculation may also rest on runs that weren't added for it."]}}